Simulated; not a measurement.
{"formula": "Ti6Co5", "space_group": "Cmmm", "property": "plasma frequency and Fermi velocity", "method": {"name": "r²SCAN", "program": "The DFT code and BoltzTraP2 26.3.1", "known_error": "In our tests on 28 metals, its plasma frequencies missed the measured ones by 13% in the median and were mostly too high, most of all in the magnets Fe and FeSn, at 1.7 and 2.6 times the measured."}, "notes": ["BoltzTraP2 interpolated the bands from 1576 irreducible k-points. The sums over the Fermi surface are at 300 K, without spin–orbit coupling. The plasma frequency is Drude's, unscreened. All electrons are taken to have one mean free path λ, which isn't calculated. Correlations that make electrons heavier are left out.", "These are the figures of the magnetic order that is given, and can change much with that order.", "The remaining notes are on the crystal's structure and ground state.", "r²SCAN puts the magnetic metals Cr, Fe and Co too low in energy beside many of their compounds, so one that has been made can seem unstable, most of all where that element is among its competing phases.", "r²SCAN can give a metal moments that are too large, or that the real one lacks, and can choose the wrong order."], "structure": {"cell": {"a": 4.176, "b": 12.497, "c": 5.913}, "sites": [["Ti", "4k", 0, 0, 0.2601], ["Ti", "8n", 0, 0.3384, 0.2547], ["Co", "2b", 0.5, 0, 0], ["Co", "4i", 0, 0.1686, 0], ["Co", "4j", 0, 0.1715, 0.5]], "relaxed_in": "r²SCAN", "starting_structure": "a calculated one from the Alexandria database"}, "values": {"plasma_frequency_eV": 3.41, "rms_fermi_velocity_1e5_m_per_s": 2.99, "resistivity_times_mean_free_path_1e-16_ohm_m2": 14.1, "lowest_plasma_frequency_eV": 3.34, "highest_plasma_frequency_eV": 3.46, "resistivity_times_mean_free_path_along_best_axis_1e-16_ohm_m2": 13.5, "resistivity_times_mean_free_path_along_worst_axis_1e-16_ohm_m2": 14.6, "spin_polarisation_of_current_percent": -5}, "ground_state": {"method": "r²SCAN", "program": "dft", "energy_above_hull_meV_per_atom": 101, "magnetic_order": "ferromagnetic"}, "notes_on_the_results": {"notes": ["The plasma frequency is 3.46 eV along b, 3.43 along a and 3.34 along c, with a root mean square of 3.41.", "The resistivity times λ is 13.5 × 10⁻¹⁶ Ω m² along b, 14.3 along c and 14.6 along a, with a harmonic mean of 14.1.", "The mean plasma frequency is 2.36 eV for the majority spin and 2.47 eV for the minority spin, which add in squares. In these sums the two spins have 0.51 and 0.19 states per eV and atom, with root-mean-square velocities of 2.42 and 4.15 × 10⁵ m/s. With one relaxation time, the current's spin polarisation is 5%, in favour of the minority spin."]}, "run_times": {"this_property": ["r²SCAN single point with band energies, 11 runs (11 atoms, 576 k-points, spin-polarised): from 25 s (bands at 99 k-points) to 48 s (bands at 394 k-points) on 16 vCPUs (AMD EPYC), summing to 6.8 min.", "BoltzTraP2, band interpolation and Boltzmann transport, 4 runs (11 atoms, 16 bands): from 6 s (99 irreducible k-points) to 22 s (1,576 irreducible k-points) on 4 vCPUs (AMD EPYC), summing to 44 s.", "Together these used 1.9 vCPU-hours."]}}